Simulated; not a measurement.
{"formula": "RbBaUI6", "space_group": "P-31c", "property": "orbital make-up of the electronic states", "method": {"name": "r²SCAN+U (U = 1 eV on uranium), with Löwdin's projections of the states", "program": "dft", "known_error": "We haven't tested it with a U on an f shell, and without a U another choice of orbitals often changes a share by 10 to 60% of itself, and typically moves a centre by 0.1 eV, or by 0.3 for an early metal's d and 0.7 for a metal's p."}, "notes": ["The DFT code projects the states on free atoms' orbitals, made orthogonal by Löwdin's method, and our own script averages over energy, so counts and shares are approximate.", "A shell's centre is the mean energy of the middle 80% of its filled states, over all its element's atoms, and its marks are the means around their 10% and 90% points. Its count includes its share of the bonds, so a formally empty shell has one too.", "Energies are from the valence-band top, and states are counted down to −12 eV, or −17 for Rb 4p, Ba 5p, U 6d and I 5p. A shell may have gaps between its marks, so its centre is a mean and needn't be a level. Weight in a distant band can pull a mark far out, and the centre too.", "The U lowers the filled states of the shell that it acts on and raises the empty ones, so these figures depend on its size.", "In reality the 5f states of U are much changed by spin–orbit coupling and by correlation, which are left out, so their figures are only a rough guide.", "The shares of the highest filled and the lowest empty state are means over any states that are degenerate with them. Those within 0.3 eV can differ, since a flatter band nearby can outweigh that state.", "The rest of the states lies in shells that aren't named, such as most elements' outer s, or in no orbital, as between the atoms. Most metals' empty p shells aren't projected on, so their neighbours' counts and shares take in part of that weight.", "The empty d shell of Ba is projected on for the shares, and not for the counts.", "The d shells of Ba and U are wide enough to take in part of the neighbours' states, so their weight in the filled states can be too high.", "These states are calculated without spin–orbit coupling, which would split Ba 5p, I 5p and Rb 4p.", "The remaining notes are on the crystal's structure and ground state.", "The ground state's moments on uranium are the spins alone, without the orbital moments that spin–orbit coupling brings. The real moments on uranium, and their order, may be quite different, or they may vanish.", "In our tests on UO₂, CeO₂ and CeF₃, the gap in r²SCAN+U was about 1 to 3 eV too narrow (against the measured gaps in Chen and Kaltsoyannis, J. Phys. Chem. C 126, 11426, 2022; Lukens et al., Chemical Science, 2023; and Itoh et al., Journal of Luminescence, 2009).", "With spin–orbit coupling a gap in r²SCAN+U is usually too narrow, so it needn't be nearer the real one than the gap without.", "r²SCAN+U can choose the wrong magnetic order, or give one to a crystal that really has none."], "caution": "The crystal's structure or ground state is in some doubt; see the notes after the results.", "structure": {"cell": {"a": 8.6, "c": 15.249}, "sites": [["Rb", "2b", 0, 0, 0], ["Ba", "2c", "1/3", "2/3", 0.25], ["U", "2d", "2/3", "1/3", 0.25], ["I", "12i", 0.0263, 0.3769, 0.6293]], "relaxed_in": "r²SCAN+U (U = 1 eV on uranium)", "starting_structure": "a calculated one from the Alexandria database"}, "values": {"filled_shells": {"Rb 4p": {"electrons_per_atom": 6.0, "centre_eV": -11.25, "lower_mark_eV": -11.3, "upper_mark_eV": -11.2}, "Ba 5p": {"electrons_per_atom": 6.0, "centre_eV": -13.53, "lower_mark_eV": -13.7, "upper_mark_eV": -12.5}, "U 6d": {"electrons_per_atom": 1.8, "centre_eV": null, "lower_mark_eV": null, "upper_mark_eV": -2.4}, "U 5f": {"electrons_per_atom": 3.2, "centre_eV": -0.07, "lower_mark_eV": -1.3, "upper_mark_eV": 0.0}, "I 5p": {"electrons_per_atom": 5.5, "centre_eV": -2.34, "lower_mark_eV": -3.1, "upper_mark_eV": -1.7}}, "shares_within_0.3_eV_of_the_valence_band_top_percent": {"U 5f": 94, "I 5p": 6}, "shares_within_0.3_eV_of_the_conduction_band_bottom_percent": {"U 5f": 53, "U 6d": 30, "I 5p": 6, "Ba 5d": 5, "the rest": 5}, "shares_of_the_highest_filled_state_percent": {"U 5f": 92, "I 5p": 7}, "shares_of_the_lowest_empty_state_percent": {"U 6d": 41, "U 5f": 31, "Ba 5d": 15, "I 5p": 5, "the rest": 8}, "other_spins_edge_below_the_valence_band_top_eV": 1.54, "other_spins_edge_above_the_conduction_band_bottom_eV": 0.46, "top_and_bottom_have_opposite_spins": false}, "ground_state": {"method": "r²SCAN+U", "program": "dft", "energy_above_hull_meV_per_atom": 33, "magnetic_order": "ferromagnetic", "kind_of_order_is_decided_in_this_method": false}, "notes_on_the_results": {"notes": ["Part of U 6d lies far down, among the s bands, which pull its lower mark down to −12.4 eV, and can pull its centre too, which comes out at −3.83 eV, so neither is given as a value.", "The highest energy at which Rb 4p holds most of the states is −11.23 eV, and the next band begins 7.55 eV above that. The highest energy at which Ba 5p holds most of the states is −13.58 eV, and the next band begins 0.85 eV above that.", "The remaining notes are on the crystal's structure and ground state.", "The magnetic order is undecided, since the lowest states are too close to rank with confidence. The spins lie 8.6 Å or more apart and hardly couple, so they would be paramagnetic at all but the lowest temperatures.", "The electrons with a U may settle in several states, and this is the lowest that a search found in this cell.", "The ground state's band edges weren't searched for again with spin–orbit coupling, so its gap with that may be too wide."]}, "run_times": {"this_property": ["r²SCAN+U single point with density of states, 2 runs (18 atoms, 48 k-points, 256-point k-mesh for the density of states, spin-polarised): 88 to 91 s each on 16 vCPUs (AMD EPYC).", "Of these, the runs added for the analysis of the shells (methods run: r²SCAN+U) used 24 vCPU-minutes.", "Of these, the runs added for the analysis of the band edges (methods run: r²SCAN+U) used 23 vCPU-minutes.", "A calculation may also rest on runs that weren't added for it."]}}